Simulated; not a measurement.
{"material": "ZrSi₂ on 6H-SiC(0001)", "family": "contacts to silicon carbide", "design": {"semiconductor": "6H-SiC", "face": "(0001)", "contact": "ZrSi2"}, "name": "ZrSi₂ on 6H-SiC(0001)", "semiconductor": "6H-SiC", "semiconductor_face": "(0001)", "contact": "ZrSi2", "contact_structure": "C49", "contact_space_group": "Cmcm", "spin": "none, so any magnetic order is left out", "terminating_element": null, "segregated_element": null, "method": "Periodic cells of alternating semiconductor and contact, each with two interfaces and its own orientation of the contact, which takes the strain. The learned potential PET-MAD chose each cell's endings and arrangement. Our DFT code then relaxed all but the semiconductor's middle in r²SCAN (PAW, 480 eV). A barrier joins r²SCAN's Fermi level to the bulk's HSE06 band edges through the electrostatic potential in that middle, with spin–orbit coupling in the valence edge. It is the named face's, and the interface energy is the mean of that face's and the opposite one's. The interface energy is against the bulk semiconductor and the strained contact, whose strain energy is the learned potential's, at the chemical potentials given, which are in the middle of any range that is left free, and against the pure element for any added atoms. That with no reservoir has each cell at the potentials that favour it least, of those that the two crystals allow. A relaxation has settled once its forces are under 0.12 eV/Å and the next step promises under 0.03 eV, or once they are under 0.35 eV/Å and two steps have gained under 0.03 eV.", "check_against_measurements": {"summary": "This method failed its comparison with measurements on such contacts. Against 8 published barriers of cleanly laid or reacted contacts on bare 6H-SiC, it was 0.39 eV off (root mean square), and 0.18 eV too high on average. Seven more, on oxygen-covered 3C-SiC, were 0.71 eV too low. Over all 15, the difference between two contacts was 0.51 eV off, which is worse than the 0.41 eV of predicting none, and had the right sign in only 12 of 23 pairs that differ by 0.2 eV or more. Most compounds, and interface energies, are unchecked. The calculated gaps are 0.11 to 0.14 eV under the measured ones in Hara's thesis (Kyoto University). So these values are this method's, and aren't known to be a real contact's.", "properties": {}}, "notes": ["with one cell, the barrier is that of the arrangement found, and another search could give a different one", "on this polar face the barrier is rough, as the potential's slope in the semiconductor's middle is followed in a straight line to the face", "every interface is clean and at 0 K; the search lets the outer 3 to 4 Å of each crystal mix, which for a reactive metal can take up most or all of the contact, as that may be only 11 Å thick", "the search is short and can miss the lowest arrangement, and the barriers have no image lowering or band bending", "the k-mesh is shifted to leave out the zone's centre, so states at a band's very edge aren't sampled; a negative barrier means that the Fermi level lies in the band, and its size is rough", "VASP supplied the band edges' small steps from the k-mesh to the true extrema, and the spin–orbit shift", "the search could add or remove outer atoms, so the element that meets the contact needn't be the one that usually ends this face"], "electron_barrier_eV": 1.17, "hole_barrier_eV": 1.74, "hse06_band_gap_eV": 2.91, "interface_energy_J_per_m2": 1.69, "interface_energy_with_no_reservoir_J_per_m2": 1.76, "values_are": "means over the cells", "cells_without_a_result": 0, "barrier_standard_error_eV": 0.27, "barrier_standard_error_is": "from the 0.27 eV by which such a contact's cells usually scatter", "chemical_potentials_against_the_elements_eV": {"Si": -0.36, "C": -0.36, "Zr": -1.27}, "cells": [{"contact_face": "(010)", "contact_strains_percent": [2.5, -1.4], "area_angstrom2": 41.0, "formula": "C45Si68Zr12", "electron_barrier_eV": 1.17, "hole_barrier_eV": 1.74, "interface_energy_J_per_m2": 1.69, "rough_electron_barrier_at_the_opposite_face_eV": 1.63, "k_mesh": [6, 4, 1], "largest_force_eV_per_angstrom": 0.072, "relaxation_settled": true, "thickest_mixed_layer_angstrom": 0.0, "contact_atoms": 35, "contact_atoms_over_3.6_angstrom_from_the_semiconductors": 24, "structure_from_the_learned_potential": {"lattice_angstrom": [[0.0, 5.329, 0.0], [-7.692, -2.664, 0.0], [2.518, 0.778, 37.705]], "species": ["Zr", "Zr", "Zr", "Si", "Si", "Si", "Si", "Si", "Si", "Zr", "Zr", "Zr", "C", "C", "C", "C", "C", "Si", "Si", "Si", "Si", "Si", "C", "C", "C", "C", "C", "Si", "Si", "Si", "Si", "Si", "C", "C", "C", "C", "C", "Si", "Si", "Si", "Si", "Si", "C", "C", "C", "C", "C", "Si", "Si", "Si", "Si", "Si", "C", "C", "C", "C", "C", "Si", "Si", "Si", "Si", "Si", "C", "C", "C", "C", "C", "Si", "Si", "Si", "Si", "Si", "C", "C", "C", "C", "C", "Si", "Si", "Si", "Si", "Si", "C", "C", "C", "C", "C", "Si", "Si", "Si", "Si", "Si", "C", "C", "C", "C", "C", "Si", "Si", "Si", "Si", "Si", "Si", "Si", "Si", "Si", "Si", "Zr", "Zr", "Zr", "Si", "Si", "Si", "Si", "Si", "Si", "Zr", "Zr", "Zr", "Si", "Si", "Si", "Si", "Si", "Si"], "cartesian_positions_angstrom": [[-3.278, 1.021, -15.49], [-0.723, 3.689, -15.49], [-5.837, -1.636, -15.486], [-5.84, 1.043, -14.708], [-0.713, 1.032, -14.695], [-3.279, 3.667, -14.636], [-7.113, -0.256, -13.21], [-2.034, -0.219, -13.177], [-4.556, 2.273, -13.124], [-4.589, -0.421, -12.316], [-7.201, 2.44, -12.287], [-1.905, 2.493, -12.249], [-0.044, 3.604, -10.439], [-3.099, 3.54, -10.426], [-1.502, 0.95, -10.43], [-6.128, -1.8, -10.423], [-4.618, 0.786, -10.314], [-1.568, 4.494, -9.814], [-7.661, -0.846, -9.812], [-3.113, 1.736, -9.776], [-6.125, 1.727, -9.768], [-4.616, -0.965, -9.675], [-7.684, -0.872, -7.893], [-1.548, 4.459, -7.894], [-3.074, 1.775, -7.869], [-6.159, 1.772, -7.865], [-4.616, -0.912, -7.811], [-1.535, 2.678, -7.263], [-0.006, 0.012, -7.261], [-3.072, 0.0, -7.231], [-6.16, -0.002, -7.229], [-4.616, 2.644, -7.218], [-6.157, 0.0, -5.338], [-3.075, 0.001, -5.339], [-4.616, 2.657, -5.332], [-0.003, 0.004, -5.355], [-1.538, 2.668, -5.357], [-0.004, 1.777, -4.724], [-4.615, -0.888, -4.721], [-6.159, 1.777, -4.72], [-1.537, 4.441, -4.724], [-3.073, 1.777, -4.72], [0.0, 1.776, -2.831], [-4.615, -0.888, -2.831], [-6.153, 1.776, -2.831], [-1.538, 4.441, -2.831], [-3.077, 1.776, -2.831], [-1.538, 0.888, -2.204], [-6.153, -1.776, -2.204], [0.0, 3.553, -2.204], [-3.077, 3.553, -2.204], [-4.615, 0.888, -2.204], [-1.538, 0.888, -0.317], [-6.153, -1.776, -0.317], [0.0, 3.553, -0.317], [-3.077, 3.553, -0.317], [-4.615, 0.888, -0.317], [-6.153, 0.0, 0.314], [-3.077, 0.0, 0.314], [-4.615, 2.664, 0.314], [0.0, 0.0, 0.314], [-1.538, 2.664, 0.314], [-6.153, 0.0, 2.206], [-3.077, 0.0, 2.206], [-4.615, 2.664, 2.206], [0.0, 0.0, 2.206], [-1.538, 2.664, 2.206], [-1.538, 0.888, 2.831], [-6.153, -1.776, 2.831], [0.0, 3.553, 2.831], [-3.077, 3.553, 2.831], [-4.615, 0.888, 2.831], [-1.537, 0.89, 4.72], [-6.152, -1.776, 4.724], [-0.001, 3.554, 4.72], [-3.078, 3.553, 4.724], [-4.615, 0.889, 4.719], [0.001, 1.779, 5.346], [-4.615, -0.884, 5.349], [-6.155, 1.773, 5.346], [-1.54, 4.444, 5.346], [-3.076, 1.773, 5.346], [-3.074, 1.77, 7.236], [-6.155, 1.769, 7.236], [-1.538, 4.447, 7.237], [-7.692, -0.882, 7.238], [-4.615, -0.882, 7.242], [-4.615, 2.665, 7.845], [-1.543, 2.672, 7.859], [-7.686, 2.672, 7.859], [-6.155, -0.006, 7.886], [-3.074, -0.006, 7.886], [-4.616, 2.663, 9.71], [-7.668, -2.646, 9.752], [-1.564, 2.683, 9.752], [-6.165, -0.016, 9.813], [-3.067, -0.016, 9.812], [-6.126, 1.779, 10.368], [-3.105, 1.779, 10.37], [-1.487, 4.454, 10.406], [-0.053, 1.789, 10.406], [-4.615, -0.931, 10.443], [-5.918, 1.788, 12.707], [-0.74, 1.789, 12.71], [-3.297, 1.79, 12.708], [-0.792, 4.462, 12.711], [-4.609, -1.408, 12.812], [-2.067, 3.142, 14.764], [-7.151, -2.185, 14.766], [-4.609, 0.481, 14.819], [-7.172, 0.475, 15.563], [-2.052, 0.468, 15.573], [-4.608, 3.146, 15.633], [-3.325, -0.854, 17.141], [-0.762, 1.808, 17.096], [-5.893, 1.793, 17.125], [-3.322, 1.806, 17.933], [-0.763, 4.472, 17.921], [-5.896, -0.868, 17.929], [-2.04, 3.134, 20.069], [-7.173, -2.196, 20.068], [-4.608, 0.469, 20.067], [-4.604, 3.14, 20.075], [-2.042, 0.468, 20.07], [-7.17, 0.475, 20.069]]}, "structure_relaxed_in_r2scan": {"lattice_angstrom": [[0.0, 5.329, 0.0], [-7.692, -2.664, 0.0], [2.506, 0.796, 37.759]], "species": ["Zr", "Zr", "Zr", "Si", "Si", "Si", "Si", "Si", "Si", "Zr", "Zr", "Zr", "C", "C", "C", "C", "C", "Si", "Si", "Si", "Si", "Si", "C", "C", "C", "C", "C", "Si", "Si", "Si", "Si", "Si", "C", "C", "C", "C", "C", "Si", "Si", "Si", "Si", "Si", "C", "C", "C", "C", "C", "Si", "Si", "Si", "Si", "Si", "C", "C", "C", "C", "C", "Si", "Si", "Si", "Si", "Si", "C", "C", "C", "C", "C", "Si", "Si", "Si", "Si", "Si", "C", "C", "C", "C", "C", "Si", "Si", "Si", "Si", "Si", "C", "C", "C", "C", "C", "Si", "Si", "Si", "Si", "Si", "C", "C", "C", "C", "C", "Si", "Si", "Si", "Si", "Si", "Si", "Si", "Si", "Si", "Si", "Zr", "Zr", "Zr", "Si", "Si", "Si", "Si", "Si", "Si", "Zr", "Zr", "Zr", "Si", "Si", "Si", "Si", "Si", "Si"], "cartesian_positions_angstrom": [[-3.282, 1.008, -15.541], [-0.719, 3.674, -15.534], [-5.842, -1.653, -15.526], [-5.834, 1.025, -14.695], [-0.714, 1.01, -14.686], [-3.278, 3.663, -14.657], [-7.116, -0.282, -13.213], [-2.016, -0.256, -13.197], [-4.542, 2.291, -13.157], [-4.573, -0.388, -12.32], [-7.171, 2.399, -12.281], [-1.921, 2.433, -12.257], [-0.029, 3.611, -10.427], [-3.095, 3.549, -10.435], [-1.512, 0.949, -10.424], [-6.132, -1.793, -10.42], [-4.624, 0.807, -10.313], [-1.56, 4.49, -9.812], [-7.666, -0.845, -9.811], [-3.116, 1.75, -9.764], [-6.124, 1.744, -9.745], [-4.618, -0.951, -9.683], [-7.683, -0.869, -7.892], [-1.548, 4.46, -7.893], [-3.077, 1.78, -7.866], [-6.158, 1.776, -7.854], [-4.615, -0.909, -7.821], [-1.534, 2.68, -7.26], [-0.008, 0.015, -7.257], [-3.071, 0.001, -7.232], [-6.16, -0.002, -7.227], [-4.616, 2.653, -7.214], [-6.153, 0.001, -5.337], [-3.078, 0.002, -5.34], [-4.615, 2.656, -5.331], [-0.001, 0.008, -5.353], [-1.539, 2.67, -5.354], [-0.003, 1.781, -4.722], [-4.615, -0.89, -4.718], [-6.158, 1.777, -4.718], [-1.537, 4.444, -4.724], [-3.073, 1.777, -4.718], [0.0, 1.776, -2.831], [-4.615, -0.888, -2.831], [-6.153, 1.776, -2.831], [-1.538, 4.441, -2.831], [-3.077, 1.776, -2.831], [-1.538, 0.888, -2.204], [-6.153, -1.776, -2.204], [0.0, 3.553, -2.204], [-3.077, 3.553, -2.204], [-4.615, 0.888, -2.204], [-1.538, 0.888, -0.317], [-6.153, -1.776, -0.317], [0.0, 3.553, -0.317], [-3.077, 3.553, -0.317], [-4.615, 0.888, -0.317], [-6.153, 0.0, 0.314], [-3.077, 0.0, 0.314], [-4.615, 2.664, 0.314], [0.0, 0.0, 0.314], [-1.538, 2.664, 0.314], [-6.153, 0.0, 2.206], [-3.077, 0.0, 2.206], [-4.615, 2.664, 2.206], [0.0, 0.0, 2.206], [-1.538, 2.664, 2.206], [-1.538, 0.888, 2.831], [-6.153, -1.776, 2.831], [0.0, 3.553, 2.831], [-3.077, 3.553, 2.831], [-4.615, 0.888, 2.831], [-1.534, 0.889, 4.719], [-6.149, -1.776, 4.724], [0.002, 3.553, 4.718], [-3.074, 3.553, 4.724], [-4.612, 0.888, 4.718], [0.004, 1.779, 5.344], [-4.612, -0.884, 5.349], [-6.152, 1.772, 5.343], [-1.535, 4.443, 5.345], [-3.072, 1.772, 5.343], [-3.072, 1.77, 7.231], [-6.152, 1.769, 7.23], [-1.534, 4.446, 7.236], [-7.692, -0.882, 7.236], [-4.614, -0.883, 7.243], [-4.613, 2.663, 7.842], [-1.543, 2.671, 7.86], [-7.681, 2.671, 7.857], [-6.156, -0.005, 7.883], [-3.07, -0.005, 7.882], [-4.612, 2.659, 9.705], [-7.666, -2.649, 9.749], [-1.556, 2.678, 9.754], [-6.162, -0.012, 9.812], [-3.062, -0.012, 9.807], [-6.122, 1.783, 10.369], [-3.102, 1.781, 10.372], [-1.484, 4.448, 10.406], [-0.047, 1.782, 10.412], [-4.609, -0.929, 10.425], [-5.95, 1.824, 12.711], [-0.762, 1.752, 12.713], [-3.283, 1.809, 12.71], [-0.807, 4.473, 12.712], [-4.614, -1.37, 12.78], [-2.048, 3.142, 14.766], [-7.183, -2.199, 14.783], [-4.617, 0.504, 14.815], [-7.169, 0.459, 15.569], [-2.061, 0.478, 15.578], [-4.616, 3.168, 15.604], [-3.338, -0.856, 17.115], [-0.77, 1.82, 17.091], [-5.896, 1.79, 17.101], [-3.333, 1.798, 17.946], [-0.772, 4.479, 17.949], [-5.898, -0.862, 17.952], [-2.043, 3.144, 20.079], [-7.182, -2.194, 20.086], [-4.616, 0.473, 20.086], [-4.616, 3.133, 20.093], [-2.05, 0.48, 20.09], [-7.178, 0.472, 20.091]]}}], "notes_on_the_results": {"notes": ["the search could add or remove atoms at the chemical potentials given, as if from a reservoir, and the interface energy includes what that gained; had the two crystals been their only source, with pure elements left over, the same cells would give 1.76 J/m², or less if those elements reacted in turn"]}, "run_times": ["structure search with the learned potential PET-MAD (125 atoms): 815 s on 16 vCPUs (AMD EPYC).", "r²SCAN relaxation in our DFT code (125 atoms): 62 s on 16 vCPUs (AMD EPYC).", "r²SCAN single point in our DFT code (125 atoms): 307 s on 16 vCPUs (Intel Xeon)."]}